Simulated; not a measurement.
{"formula": "Ba4Pu3MoO12", "space_group": "Im-3m", "property": "magnetic ground state among collinear orders", "method": {"name": "r²SCAN", "program": "dft", "known_error": "On compounds of Ce, Yb and the actinides in our tests, it told rightly whether a magnet has a net moment or is an antiferromagnet in 29 of 41, and gave moments to 30 of 43 that have no magnetic order."}, "notes": ["The moments are spins alone, and a site's is that within a sphere whose radius is about 0.4 of its atom's shortest bond. That holds only a third to three quarters of a 4d or 5d ion's spin.", "A label such as O1 counts that element's sites, in the structure's order.", "The values with spin–orbit coupling rest on a further run, with no atom moved and the spins started along c. All the others leave it out. A small change in an actinide's spin doesn't show that the coupling matters little.", "A partly filled 5f shell has several states in r²SCAN, and a calculation can end in one that is up to 0.1 eV per atom above the lowest, with another gap and another ranking of the magnetic orders.", "The moments on plutonium are the spins alone, without the orbital moment, which opposes the spin and is usually as large or larger. The real moments on plutonium, and their order, may be quite different, or they may vanish.", "r²SCAN puts the filled 5f levels of plutonium too high and the empty ones too low, so the real gap may be much wider than r²SCAN's, as it was by 1.5 to 2 eV in our tests of three dioxides."], "caution": "Some of these results are doubtful; see the notes after them.", "values": {"magnetic_order": "ferrimagnetic", "kind_of_order_is_decided_in_this_method": true, "net_moment_μB_per_formula_unit": 6.0, "magnetisation_T": 0.22, "site_moments_μB": {"Pu": [3.54, -3.51], "Mo": 1.0, "O1": [0.01, -0.05], "O2": [0.07, -0.02]}, "with_spin_orbit": {"sizes_of_spin_moments_μB": {"Pu": 3.34, "Mo": 1.01}, "net_spin_moment_μB_per_formula_unit": 5.83}, "without_it_on_the_same_k_points": {"sizes_of_spin_moments_μB": {"Pu": 3.53, "Mo": 1.0}, "net_spin_moment_μB_per_formula_unit": 6.0}, "list_of_orders_from_another_structure_or_filling": [{"order": "the ground state's order (spins opposed in 2/3 of the Pu–Pu pairs at 4.31 Å and 1/3 of the Mo–Pu pairs at 4.31 Å)", "energy_meV_per_magnetic_atom": -41}, {"order": "spins opposed in all of the Pu–Pu pairs at 4.31 Å and none of the Mo–Pu pairs at 4.31 Å", "energy_meV_per_magnetic_atom": -8.3}, {"order": "spins opposed in 1/3 of the Pu–Pu pairs at 4.31 Å and 1/3 of the Mo–Pu pairs at 4.31 Å", "energy_meV_per_magnetic_atom": -6.3}, {"order": "parallel spins", "energy_meV_per_magnetic_atom": 0}, {"order": "spins opposed in all of the Pu–Pu pairs at 4.31 Å and all of the Mo–Pu pairs at 4.31 Å", "energy_meV_per_magnetic_atom": 4.8}, {"order": "Mo opposed to Pu (spins opposed in none of the Pu–Pu pairs at 4.31 Å and all of the Mo–Pu pairs at 4.31 Å)", "energy_meV_per_magnetic_atom": 24}]}, "structure": {"cell": {"a": 8.638}, "sites": [["Ba", "8c", 0.25, 0.25, 0.25], ["Pu", "6b", 0, 0.5, 0.5], ["Mo", "2a", 0, 0, 0], ["O", "12d", 0.25, 0, 0.5], ["O", "12e", 0.2379, 0, 0]], "relaxed_in": "r²SCAN", "starting_structure": "a calculated one from the Alexandria database"}, "ground_state": {"method": "r²SCAN", "program": "dft", "energy_above_hull_meV_per_atom": 66}, "notes_on_the_results": {"notes": ["By their coarse meshes of k-points, the list's energies can be several meV off.", "Spins are opposed in 1/3 of the Mo–Pu pairs at 4.32 Å and in 2/3 of the Pu–Pu pairs at 4.32 Å. The pairs that O bridges at over 140° are Mo–O–Pu at 4.32 Å (180°), 1/3 opposed; and Pu–O–Pu at 4.32 Å (180°), 2/3 opposed.", "This is the lowest state found from 15 collinear starts. The list's distances and energies, per Pu or Mo atom, are from rougher runs with fewer k-points, on the structure to which parallel spins first relaxed. With the two compared states relaxed and with the full k-points, this state lies 7.0 meV per Pu or Mo atom below parallel spins. The list leaves out further states, from −4.8 up. In the list, the states at −8.3, −6.3, 0, +4.8 and +24 are metals.", "Parallel spins gain 51 meV per Pu or Mo atom on leaving the crystal's symmetry, under which the electrons share a degenerate level's orbitals equally. That comes from filling some of those orbitals rather than others, together with the distortion, and mostly from the filling if the atoms hardly move. The comparison of the orders allows for it.", "In its magnetic order, a distortion strains the crystal by up to 0.6% and shifts atoms by up to 0.04 Å, which is averaged out in the structure that is given. Before that averaging, Mo has 6 O (4 at 2.03 and 2 at 2.11 Å); 2/3 of Pu has 6 O (2 at 2.15, 2 at 2.17 and 2 at 2.28 Å) and 1/3 has 6 O (4 at 2.16 and 2 at 2.24 Å).", "The list is from before parallel spins gained 51 meV per Pu or Mo atom, so its differences hold much of that gain, and aren't couplings of the spins."]}}